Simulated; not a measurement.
{"formula": "La3SnO6", "space_group": "Cmc2_1", "property": "Seebeck coefficient against doping and temperature", "of": {"carriers": "holes"}, "method": {"name": "Boltzmann equation at a constant relaxation time, on r²SCAN's bands with spin–orbit coupling", "program": "The DFT code and BoltzTraP2 26.3.1", "known_error": "In our tests on six undoped semimetals at 300 K, it had the wrong sign in four, and missed the measured coefficients by 9 to 177 μV/K. In later tests with the DFT code on ScAs and WSi₂, whose bands overlap by over 1 eV, it had the right signs, and missed their small coefficients by up to 7 μV/K. In our tests on 18 doped crystals with gaps under 1 eV in r²SCAN, it missed 76 measured coefficients by 24 μV/K in the median, and nine in ten by under 100. The valence and conduction bands come so close near the Fermi level that the interpolation may not follow them, which our checks wouldn't show. That can put the mean conductivities about 10% off, the first set's mean coefficients about 10% or 10 μV/K, whichever is more, and the other values perhaps further."}, "notes": ["Each mass is that of one parabolic band with as many holes and the same conductivity or Seebeck coefficient. Those are of the holes alone, and count the undoped crystal's own among them. The Seebeck mass is null where no such band was found.", "While one sign of carrier conducts, the coefficient depends on how the relaxation time changes with energy, and not on its length. The second set of values has scattering in proportion to the density of states, which in doped crystals missed measurements by more, nearly always falling short, and sometimes had the wrong sign. Among undoped semimetals it had the measured sign in CoSi, NbP, NbAs, TaAs and ScAs, but on r²SCAN's bands not in Fe₂VAl.", "Doping only moves the Fermi level in the static crystal's bands, which is crude at 10²¹ per cm³. Phonon drag and polarons are left out, and whether the crystal can be so doped or so heated isn't calculated."], "caution": "Some of these results are doubtful; see the notes after them.", "structure": {"cell": {"a": 9.49, "b": 11.815, "c": 5.884}, "sites": [["La", "4a", 0, 0.1029, 0], ["La", "8b", 0.1983, 0.3914, 0.0483], ["Sn", "4a", 0, 0.335, 0.5611], ["O", "4a", 0, 0.273, 0.2232], ["O", "4a", 0, 0.4793, 0.7962], ["O", "8b", 0.1515, 0.2461, 0.7365], ["O", "8b", 0.1596, 0.0117, 0.2748]], "relaxed_in": "r²SCAN", "starting_structure": "a calculated one from the Alexandria database"}, "values": {"net_doping_per_cm3": [1e+18, 1e+19, 1e+20, 1e+21], "seebeck_coefficient_microvolt_per_K": {"300 K": [0, 2, 14, -1], "600 K": [1, 1, 3, -1], "900 K": [1, 1, 2, -2]}, "seebeck_coefficient_with_scattering_by_density_of_states_microvolt_per_K": {"300 K": [1, 2, 16, -3], "600 K": [1, 1, 3, -5], "900 K": [2, 2, 2, -7]}, "seebeck_coefficient_by_axis_microvolt_per_K": {"a": {"300 K": [-3, -7, -51, 63], "600 K": [-2, -5, -31, 32], "900 K": [-3, -4, -17, 64]}, "b": {"300 K": [-2, -6, -45, 45], "600 K": [-1, -4, -29, -11], "900 K": [-2, -3, -17, 25]}, "c": {"300 K": [0, 2, 15, -2], "600 K": [1, 1, 4, -1], "900 K": [1, 1, 2, -2]}}, "conductivity_over_relaxation_time_1e18_per_ohm_m_s": {"300 K": [30, 30, 31, 35], "600 K": [33, 33, 33, 35], "900 K": [34, 34, 34, 35]}, "conductivity_over_relaxation_time_by_axis_1e18_per_ohm_m_s": {"a": {"300 K": [0.73, 0.73, 0.65, 0.071], "600 K": [0.43, 0.43, 0.42, 0.12], "900 K": [0.32, 0.32, 0.32, 0.2]}, "b": {"300 K": [1.5, 1.5, 1.4, 0.11], "600 K": [0.95, 0.95, 0.92, 0.21], "900 K": [0.71, 0.71, 0.7, 0.36]}, "c": {"300 K": [88, 88, 92, 110], "600 K": [98, 98, 99, 100], "900 K": [100, 100, 100, 100]}}, "undoped_seebeck_coefficient_microvolt_per_K": {"300 K": 0, "600 K": 1, "900 K": 1}, "undoped_seebeck_coefficient_with_scattering_by_density_of_states_microvolt_per_K": {"300 K": 0, "600 K": 1, "900 K": 2}, "undoped_seebeck_coefficient_by_axis_microvolt_per_K": {"a": {"300 K": -2, "600 K": -2, "900 K": -3}, "b": {"300 K": -1, "600 K": -1, "900 K": -2}, "c": {"300 K": 0, "600 K": 1, "900 K": 1}}, "undoped_conductivity_over_relaxation_time_1e18_per_ohm_m_s": {"300 K": 30, "600 K": 33, "900 K": 34}, "undoped_conductivity_over_relaxation_time_by_axis_1e18_per_ohm_m_s": {"a": {"300 K": 0.73, "600 K": 0.43, "900 K": 0.32}, "b": {"300 K": 1.5, "600 K": 0.95, "900 K": 0.71}, "c": {"300 K": 88, "600 K": 98, "900 K": 100}}, "undoped_carriers_of_each_sign_per_cm3": {"300 K": 8.1e+19, "600 K": 1.6e+20, "900 K": 2.4e+20}, "fermi_level_below_the_valence_band_top_eV": {"300 K": [0.0, 0.01, 0.03, 0.23], "600 K": [0.0, 0.01, 0.03, 0.23], "900 K": [0.0, 0.01, 0.03, 0.22]}, "conductivity_mass_in_electron_masses": {"300 K": [0.15, 0.15, 0.17, 0.8], "600 K": [0.27, 0.27, 0.3, 0.82], "900 K": [0.4, 0.4, 0.42, 0.87]}, "seebeck_mass_in_electron_masses": {"300 K": [1.1, 1.1, 0.89, null], "600 K": [0.73, 0.73, 0.67, null], "900 K": [0.61, 0.61, 0.58, 0.19]}, "highest_power_factor_over_relaxation_time_1e10_W_per_m_K2_s": {"300 K": 0.81, "600 K": 0.092, "900 K": 0.022}, "doping_at_that_power_factor_per_cm3": {"300 K": 2e+20, "600 K": 3e+20, "900 K": 3e+20}, "seebeck_coefficient_at_that_power_factor_microvolt_per_K": {"300 K": 16, "600 K": 5, "900 K": 3}, "overlap_of_these_bands_eV": 0.01}, "ground_state": {"method": "r²SCAN", "program": "dft", "energy_above_hull_meV_per_atom": 118, "magnetic_order": "none"}, "notes_on_the_results": {"notes": ["The undoped crystal's own electrons and holes change the coefficient by 10 μV/K or more up to 10²⁰ per cm³ at 300 K, up to 10²⁰ at 600 K and up to 10²¹ at 900 K, and the second set's often at heavier doping and lower temperature too. Those values, of which some even have their sign reversed, hang on the overlap, and on giving electrons and holes the same relaxation time. r²SCAN can close a real gap. HSE06 gives these bands no gap.", "The bands have next to no gap or overlap, against a gap or overlap of under 0.05 eV without spin–orbit coupling. A narrow gap or an overlap can change much with the method, and these results with it. r²SCAN puts empty f bands too low and filled ones too high, so these results would be unreliable if the narrow f bands of La lay near a band edge, which this calculation doesn't tell.", "Within 0.3 eV of their top, the valence bands have maxima at the zone-boundary point k = (0, 0, 0.5) (one valley). Here k is in the reciprocal axes of the conventional cell. Valleys with a barrier of under 15 meV between them count as one. Where two bands cross, the interpolation can make the crossing look like a valley.", "The sums count the calculated bands' states within 1.2 eV of the band edges, with BoltzTraP2's limit on the Fermi function's argument (fd._FD_XMAX) set to 60. For the second set, our script finds the mean squared velocity at each energy in bins of 0.005 meV, on up to eight randomly shifted k-meshes.", "BoltzTraP2 interpolated the bands from 533 k-points that symmetry leaves distinct, and misses further points near the edges by about 2 meV. As a check, the sums were repeated with those further points in the interpolation, and on a coarser mesh of the interpolated bands, each time with other random shifts. That changes the given tables of Seebeck coefficients and conductivities by 2% or less, with a coefficient's size taken as at least 86 μV/K and at most 500.", "If the real crystal has a gap, even HSE06 may leave it too narrow or closed, since the structure was relaxed without one, which can move the bonds that set it.", "The undoped values hang on the overlap, and the coefficient above all on the assumption that electrons and holes have the same relaxation time.", "The values without an axis are for grains of all orientations side by side. It can conduct under 5% as well along a and along b as it does at best, so the coefficient there is of little use, and a few carriers of the other sign can set it.", "The highest power factor is sought among the dopings of 10¹⁷ to 10²¹ per cm³ that give the coefficient the carriers' own sign, and leave the Fermi level within 0.5 eV of the overlap. At 300, 600 and 900 K its coefficient is under 100 μV/K in size, so the carriers' own conduction of heat would leave a poor thermoelectric.", "The remaining notes are on the crystal's structure and ground state.", "The ground state's bands, in r²SCAN, touch or overlap only slightly, and that functional can close a real gap."]}, "run_times": {"this_property": ["r²SCAN+SOC single point with band energies, 5 runs (20 atoms, 180 k-points): from 76 s (bands at 126 k-points) to 5.5 min (bands at 127 k-points) on 16 vCPUs, summing to 17 min.", "BoltzTraP2, band interpolation and Boltzmann transport, 3 runs (20 atoms, 6 bands): from 12 s (553 irreducible k-points) to 16 s (533 irreducible k-points) on 4 vCPUs (AMD EPYC), summing to 40 s.", "BoltzTraP2, band interpolation and search for valleys (20 atoms, 6 bands, 533 irreducible k-points): 11 s on 4 vCPUs (AMD EPYC).", "Together these used 4.7 vCPU-hours."]}}